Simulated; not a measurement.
{"formula": "MgHgZn2S4", "space_group": "I-42m", "property": "Seebeck coefficient against doping and temperature", "of": {"carriers": "electrons"}, "method": {"name": "Boltzmann equation at a constant relaxation time, on r²SCAN's bands with spin–orbit coupling", "program": "The DFT code and BoltzTraP2 26.3.1"}, "notes": ["BoltzTraP2 interpolated the bands from 172 k-points that symmetry leaves distinct, and misses further points near the edges by about 1 meV.", "Each mass is that of one parabolic band with as many electrons and the same conductivity or Seebeck coefficient.", "The values without an axis are for grains of all orientations side by side.", "While one sign of carrier conducts, the coefficient depends on how the relaxation time changes with energy, and not on its length. The second set of values has scattering in proportion to the density of states, which in doped crystals missed measurements by more, nearly always falling short, and sometimes had the wrong sign.", "The highest power factor is sought among the dopings of 10¹⁷ to 10²¹ per cm³ that give the coefficient the carriers' own sign, and leave the Fermi level within 0.5 eV of the gap.", "Doping only moves the Fermi level in the static crystal's bands, which is crude at 10²¹ per cm³. Phonon drag and polarons are left out, and whether the crystal can be so doped or so heated isn't calculated.", "The remaining notes are on the crystal's structure and ground state.", "The gap in r²SCAN is typically 20 to 30% too narrow, by our tests."], "caution": "Some of these results are doubtful; see the notes after them.", "structure": {"cell": {"a": 5.544, "c": 11.337}, "sites": [["Mg", "2a", 0, 0, 0], ["Hg", "2b", 0, 0, 0.5], ["Zn", "4d", 0, 0.5, 0.25], ["S", "8i", 0.2406, 0.2406, 0.1358]], "relaxed_in": "r²SCAN", "starting_structure": "a calculated one from the Alexandria database"}, "values": {"net_doping_per_cm3": [1e+18, 1e+19, 1e+20, 1e+21], "seebeck_coefficient_microvolt_per_K": {"300 K": [-295, -123, -33, null], "600 K": [-387, -199, -65, null], "900 K": [-443, -250, -95, null]}, "seebeck_coefficient_with_scattering_by_density_of_states_microvolt_per_K": {"300 K": [-244, -84, -12, null], "600 K": [-332, -148, -27, null], "900 K": [-383, -192, -44, null]}, "seebeck_coefficient_by_axis_microvolt_per_K": {"a": {"300 K": [-295, -123, -33, null], "600 K": [-387, -199, -66, null], "900 K": [-443, -251, -96, null]}, "c": {"300 K": [-295, -122, -33, null], "600 K": [-386, -198, -64, null], "900 K": [-442, -249, -94, null]}}, "conductivity_over_relaxation_time_1e18_per_ohm_m_s": {"300 K": [0.13, 1.2, 9.5, null], "600 K": [0.12, 1.1, 9.3, null], "900 K": [0.11, 1.1, 8.9, null]}, "conductivity_over_relaxation_time_by_axis_1e18_per_ohm_m_s": {"a": {"300 K": [0.13, 1.2, 9.8, null], "600 K": [0.12, 1.2, 9.6, null], "900 K": [0.11, 1.1, 9.2, null]}, "c": {"300 K": [0.12, 1.2, 9.0, null], "600 K": [0.11, 1.1, 8.7, null], "900 K": [0.1, 1.0, 8.4, null]}}, "fermi_level_above_the_conduction_band_bottom_eV": {"300 K": [-0.02, 0.07, 0.31, null], "600 K": [-0.1, 0.04, 0.3, null], "900 K": [-0.21, -0.01, 0.29, null]}, "conductivity_mass_in_electron_masses": {"300 K": [0.22, 0.23, 0.3, null], "600 K": [0.24, 0.25, 0.3, null], "900 K": [0.26, 0.26, 0.31, null]}, "seebeck_mass_in_electron_masses": {"300 K": [0.21, 0.22, 0.24, null], "600 K": [0.22, 0.22, 0.24, null], "900 K": [0.22, 0.23, 0.24, null]}, "highest_power_factor_over_relaxation_time_1e10_W_per_m_K2_s": {"300 K": 1.8, "600 K": 5.0, "900 K": 8.8}, "doping_at_that_power_factor_per_cm3": {"300 K": 9e+18, "600 K": 2e+19, "900 K": 5e+19}, "seebeck_coefficient_at_that_power_factor_microvolt_per_K": {"300 K": -132, "600 K": -137, "900 K": -139}, "gap_of_these_bands_eV": 2.05}, "ground_state": {"method": "r²SCAN", "program": "dft", "energy_above_hull_meV_per_atom": 31, "magnetic_order": "none"}, "notes_on_the_results": {"notes": ["The bands have a gap of 2.05 eV, against a gap of 2.06 eV without spin–orbit coupling.", "Within 0.3 eV of their bottom, the conduction bands have minima at Γ (one valley).", "A null Seebeck coefficient at one doping is where the Fermi level would lie over 0.5 eV beyond the gap, which wasn't calculated."], "on_the_method": {"known_error": "In our only tests with gaps over 1 eV in r²SCAN, on three oxides and TiCoSb, whose gaps reach 2.2 eV, it fell short of all 14 measured coefficients, typically by a third."}}, "run_times": {"this_property": ["r²SCAN+SOC single point with band energies, 3 runs (8 atoms, 75 k-points): from 11 s (bands at 30 k-points) to 22 s (bands at 79 k-points) on 16 vCPUs (AMD EPYC), summing to 51 s.", "BoltzTraP2, band interpolation and Boltzmann transport (8 atoms, 14 bands, 172 irreducible k-points): 6 s on 4 vCPUs (AMD EPYC).", "BoltzTraP2, band interpolation and search for valleys (8 atoms, 14 bands, 172 irreducible k-points): 3 s on 4 vCPUs (AMD EPYC).", "Together these used 14 vCPU-minutes."]}}